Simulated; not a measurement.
{"step": "MoCp2Cl2* → MoCp2Cl* + Cl*", "covered_by": "CH3*, 10 in the cell, or 5.7 a nm²", "abbreviations": {"Cp": "cyclopentadienyl, C5H5"}, "face": "Mo(110)", "about": "Part of a network of reactions for the thermal atomic layer deposition of Mo on itself. The slab was cut from the crystal at rev-vdW-DF2's lattice (a = 3.149 Å), and is 6.7 Å thick, with its lowest 50% of atoms held. In rev-vdW-DF2's tests of this slab with Cl, CO and an adatom, a finer k-mesh than the energies' moved an energy of adsorption by up to 0.03 eV (1.5%), a wider cell (where the site was the same) by 0.02 eV (0.8%), and more held layers by 0.02 eV (0.9%), where the percentages are of those energies' mean size. ", "method": "Plane-wave PAW DFT in our DFT code. rev-vdW-DF2 made the structures and vibrations, from starts that learned potentials proposed, and r²SCAN+rVV10, optB88-vdW and RPBE are single points on those structures. optB88-vdW is close kin to rev-vdW-DF2, so their agreement shows little. RPBE has no dispersion, so it binds large fragments too weakly, to the slab and to each other. A star marks what is adsorbed. Energies are electronic, with no zero-point energy unless they say so. PET-MAD ran with D3 dispersion. The slab is Mo100, with its lowest 50 atoms held, in a cell of 1.75 nm² by 27.5 Å, with a dipole correction. Its k-mesh is 2×2 shifted for structures and 3×3 for energies, which are extrapolated from a Gaussian smearing of 0.2 eV. Each energy had a search for lower electronic states. rev-vdW-DF2's also tested for a magnet, and the other methods have spin only where it found one. In a bond or a structure the slab's atoms are marked (s) and the layer's (l), and z is from the slab's highest atom under the layer alone. Atoms count as bonded within 1.22 times the sum of their covalent radii plus 0.1 Å, and hollows of different stacking aren't told apart. Wavenumbers are with the slab held still, so by the reduced mass the stretch of a bond to one of its atoms is too low, by up to about half where that atom is much the lighter. The layer is held still too, so the stretch of a heavy atom's bond to one of its light atoms can be several times too low. The layer's copies are spectators, and whatever the equation names is added to them. Every structure has that same count, which stay whole on the slab but are arranged anew, and its energy is taken against the layer alone, as its own search arranged it, which needn't be the lowest way. What is added can squeeze the spectators into the rest of a small cell, which can cost more than on a wide face at this coverage. Only a metal atom that is added, bare or in a complex, may bond to spectators, and not if one of its ligands is their like. Any other bond to one counts as another species, and so as another step. Whether such a layer would form, or last at a process's temperature, isn't tested here. Each reactant and product is at its lowest found, in a cell of its own with the whole layer. But MoCp2Cl2* was sought by landing the free molecule, so a lower form may lie behind a barrier. A path may pass through such a form, and the values still count from the given one.", "the_layer_alone_in_rev-vdW-DF2": {"copies_by_their_bonds": {"C to 3 Mo; H to 1 Mo": 10}}, "search": "The learned potential PET-MAD began 18 scans and 40 guesses with the bonds half made, tried tops in 64 further arrangements of the spectators, and refined the lowest. A further search put DFT's top on the clean face among the spectators. DFT tried only the lowest few paths, and a lower one may exist. Moves between sites, of the spectators too, are taken to be faster than the step.", "known_errors": ["Against 15 barriers of small molecules on Ru, Rh, Ir and NiAl, derived from measurements (three are those of functionals that match molecular beams, one of them RPBE), the mean absolute error was 0.41 eV (46% of the mean size) in rev-vdW-DF2, 0.50 (55%) in r²SCAN+rVV10, 0.35 (39%) in optB88-vdW and 0.16 (18%) in RPBE. On average rev-vdW-DF2 put the 7 from the gas 0.56 eV (77%) too low, the 5 splittings on the surface 0.29 eV (31%) too low and the 3 recombinations 0.28 eV (22%) too high. In rev-vdW-DF2, 29 differences between them of over 0.2 eV (0.87 on average) were 58% off, and 86% had the right sign. So rev-vdW-DF2 missed our pass mark (0.2 eV and 25%, with differences under 50% off and 85% right in sign). RPBE met it. Trends between faces are barely tested. No measured case had a halogen, a precursor or a large ligand, or was on Mo or a silicide.", "In all 26 whole reactions that were checked against tabulated enthalpies (of metal halides, carbonyls and RuO₄), all four methods put the way from the gaseous precursor to the film too far uphill, by a mean 1.6 to 1.9 eV a molecule (47% to 57% of the mean size). Their spread doesn't show this error, and how it's shared among the steps is unknown.", "That check is of clean faces. Among spectators only two values were checked, water's binding among O on Ru and CO's barrier to burning among O on Rh (with 0.44 of a layer, against the measured 0.5), and the mean absolute error was 0.18 eV (20% of the mean size) in rev-vdW-DF2, 0.33 (37%) in r²SCAN+rVV10, 0.18 (21%) in optB88-vdW and 0.27 (30%) in RPBE. These are too few for a pass.", "A lower arrangement may exist. A fragment that is no step's reactant has seldom had such a start.", "Of 161 random states and tops on covered faces, a search twice as long from another seed found one lower by over 0.1 eV for 29 (18%), by 1.12 eV at most, and only a higher one for 25. It found one for 1 of the 2 that had none.", "In 14 random cases with no spin in the narrower cells, VASP's r²SCAN+rVV10 gave the saddles' heights over their two ends within 0.008 eV of this program's on average (1.0% of their mean size), and 0.04 eV at worst."], "outcome": "The top is a saddle that was converged on DFT's forces, with a negative curvature along its mode. DFT relaxations from its two sides gave the structures before and after it. Those could stop at 0.05 eV/Å, so either may be a shelf and no true minimum.", "top_above_the_reactants_eV": {"covered": {"rev-vdW-DF2": 0.52, "r²SCAN+rVV10": 0.53, "optB88-vdW": 0.5, "RPBE": 0.44, "range": "0.09 eV, 18% of their mean size (0.03 eV without RPBE)"}, "clean": {"rev-vdW-DF2": 0.26, "r²SCAN+rVV10": 0.28, "optB88-vdW": 0.28, "RPBE": 0.29}}, "top_above_the_free_molecule_eV": {"covered": {"rev-vdW-DF2": -0.56, "r²SCAN+rVV10": -0.91, "optB88-vdW": -0.7, "RPBE": 1.83, "range": "2.74 eV, 274% of their mean size (0.35 eV without RPBE)", "signs": "differ, but only by RPBE's"}, "clean": {"rev-vdW-DF2": -3.02, "r²SCAN+rVV10": -3.32, "optB88-vdW": -2.81, "RPBE": -0.64}}, "rise_of_the_top_from_the_clean_face_eV": {"rev-vdW-DF2": 2.45, "r²SCAN+rVV10": 2.42, "optB88-vdW": 2.12, "RPBE": 2.47, "range": "0.35 eV, 15% of their mean size (0.33 eV without RPBE)", "signs": "agree"}, "rates": {"about": "By transition-state theory, at kT/h over the highest in free energy of the top and the two sides, with no tunnelling, diffusion or count of equivalent paths. Where two fragments meet, a constant is per site, and is to be multiplied by both coverages. The adsorbate's atoms vibrate harmonically on a rigid slab, with imaginary modes and those under 50 cm⁻¹ raised to that, which understates the entropy of what is loosely bound. They leave out the layer's own vibrations and the entropy of its arrangements. The products apart have no energy here, so no rise to them is counted.", "°C": [200, 300, 400], "forward": {"rev-vdW-DF2_zero_point_change_to_the_top_eV": 0.0, "rev-vdW-DF2_prefactor_over_the_top_at_300_°C_per_s": "5.0e+12", "log10_rate_constant_per_s": {"rev-vdW-DF2": [7.1, 8.1, 8.8], "r²SCAN+rVV10": [7.0, 8.0, 8.7], "optB88-vdW": [7.4, 8.3, 9.0], "RPBE": [7.9, 8.8, 9.4], "range": [0.9, 0.8, 0.7], "range_without_RPBE": [0.4, 0.3, 0.3]}}, "from_the_gas": {"about": "Of an ideal gas that is trapped at every collision, and then either leaves or takes this step, on 15 sites a nm². It assumes a free way to where the path begins, which may be a ready hole in the layer, so the real chance may be orders of magnitude lower.", "collisions_per_site_and_s_at_10_Pa": [4700.0, 4300.0, 3900.0], "log10_chance_per_collision_if_the_way_in_is_free": {"rev-vdW-DF2": [0.0, -0.1, -0.4], "r²SCAN+rVV10": [0.0, 0.0, 0.0], "optB88-vdW": [0.0, 0.0, -0.1], "RPBE": [-23.7, -20.4, -18.1], "range": [23.7, 20.4, 18.1], "range_without_RPBE": [0.0, 0.1, 0.4]}}}, "in_rev-vdW-DF2": {"apart": {"MoCp2Cl2*": "C to 2 Mo (×4); C to 1 Mo; H to 1 Mo; Cl to 1 Mo"}, "along_the_path": {"before": {"eV_against_the_top_on_the_structures_mesh": -0.43, "parting_Mo1–Cl22_Å": 2.49, "bonded": "C to 2 Mo (×4); C to 1 Mo; H to 1 Mo; Cl to 1 Mo"}, "top": {"eV_against_the_top_on_the_structures_mesh": 0.0, "parting_Mo1–Cl22_Å": 3.57, "bonded": "C to 2 Mo (×4); C to 1 Mo; Cl to 1 Mo"}, "after": {"eV_against_the_top_on_the_structures_mesh": -0.22, "parting_Mo1–Cl22_Å": 4.97, "bonded": "C to 2 Mo (×4); C to 1 Mo; Cl to 3 Mo"}}, "at_the_top": {"bonds_to_the_slab_Å": {"C2–Mo(s)": [2.31, 2.46], "C4–Mo(s)": [2.34, 2.42], "C6–Mo(s)": [2.29, 2.56], "C8–Mo(s)": [2.36], "C10–Mo(s)": [2.33, 2.54], "Cl22–Mo(s)": [2.45]}, "own_bonds_Å": {"C2–C4": 1.51, "Mo1–C6": 2.25, "C4–C6": 1.5, "Mo1–C8": 2.18, "C6–C8": 1.49, "C2–C10": 1.49, "C8–C10": 1.49, "Mo1–C12": 2.25, "Mo1–C14": 2.29, "C12–C14": 1.44, "Mo1–C16": 2.34, "C14–C16": 1.42, "Mo1–C18": 2.26, "C16–C18": 1.43, "Mo1–C20": 2.23, "C12–C20": 1.43, "C18–C20": 1.44, "Mo1–Cl23": 2.38}, "bader_charge_e": -1.66, "bader_charges_e": {"Mo1": 1.29, "C2": -0.27, "C4": -0.31, "C6": -0.46, "C8": -0.31, "C10": -0.27, "C12": -0.14, "C14": -0.14, "C16": -0.1, "C18": -0.14, "C20": -0.14, "Cl22": -0.63, "Cl23": -0.63}, "work_function_eV": {"the_layer_alone": 3.5, "with_it": 3.76}, "moment_of_the_cell_μB": 1.28, "wavenumbers_cm-1": "38i 35 41 55 60 84 93 104 133 142 193 211 219 226 277 303 330 347 363 393 451 521 547 571 573 636 687 720 750 758 770 792 801 810 812 816 844 865 884 897 917 929 977 987 993 1034 1040 1045 1098 1162 1184 1194 1239 1248 1268 1330 1349 1393 1401 2902 3001 3014 3048 3051 3121 3132 3143 3149 3158", "to_the_nearest_spectators_Å": ["H3–H(l) 1.94", "H5–H(l) 2.05", "H11–H(l) 2.17"], "structure_Å": "Mo1 0.00 0.00 4.20; C2 2.41 0.42 2.00; H3 3.20 0.80 2.66; C4 1.16 1.26 1.91; H5 1.12 2.18 2.51; C6 0.00 0.31 1.97; H7 -1.05 0.62 2.15; C8 0.52 -1.03 2.35; H9 -0.07 -1.95 2.24; C10 1.99 -1.00 2.10; H11 2.58 -1.70 2.70; C12 0.77 -0.08 6.31; H13 1.13 0.81 6.83; C14 1.57 -0.99 5.54; H15 2.64 -0.90 5.35; C16 0.74 -2.04 5.08; H17 1.05 -2.87 4.45; C18 -0.60 -1.76 5.49; H19 -1.48 -2.37 5.26; C20 -0.57 -0.56 6.28; H21 -1.43 -0.08 6.74; Cl22 -2.59 -1.62 2.36; Cl23 -1.20 2.05 4.33; Mo(s) 3.34 -0.99 0.19; Mo(s) 2.35 1.40 -0.10; Mo(s) -0.32 1.44 0.01; Mo(s) 0.58 -1.20 -0.01; Mo(s) -2.17 -1.26 -0.03; H(l) 4.77 -0.34 2.64; H(l) 2.86 3.24 2.53; H(l) 1.96 -3.73 2.23"}}, "notes": ["In RPBE the reactant lies above the free molecule at this structure, so barriers and rates from that state mean little there."], "doubts": ["The barrier to getting through the layer from the gas has no estimate here, and may be what limits this step.", "Some of these results are doubtful; see the notes after them."], "notes_on_the_results": {"doubts": ["In rev-vdW-DF2 1 of 6 starts of MoCp2Cl2* didn't stay as they were. The lowest of those became MoH(cyclo[CCHCHCHCH])CpCl* + Cl*, 1.42 eV below the given state, which may be short-lived.", "In rev-vdW-DF2 1 of 5 starts of MoCp2Cl2* on the clean face didn't stay as they were. The lowest of those became Mo(cyclo[CCHCHCHCH])CpCl* + Cl* + H*, 3.15 eV below the given state, which may be short-lived.", "On PET-MAD 28 of 64 starts of MoCp2Cl2* on the clean face broke up, so it may split as it lands. Its state is only the lowest that stayed whole."]}, "run_times": ["a search for a fragment's layers with the learned potential PET-MAD (188 atoms): 8,677 s on 16 vCPUs (Intel Xeon).", "anneals by molecular dynamics, and relaxations with a learned potential, and not DFT (140 atoms): 128 s on one shared H100.", "relaxations with a learned potential, and not DFT (140 atoms): 3 s on one shared H100.", "rev-vdW-DF2 relaxation of a slab in our DFT code, 4 runs (140 atoms): 132 to 286 s each on 16 vCPUs (AMD EPYC, Intel Xeon).", "rev-vdW-DF2 single point on a slab in our DFT code, with a search for lower electronic states, 2 runs (140 atoms): 137 to 637 s each on 16 vCPUs (Intel Xeon).", "a search for a fragment's poses with the learned potential PET-MAD (123 atoms): 696 s on 16 vCPUs (AMD EPYC).", "a search for a step's saddles with the learned potential PET-MAD, 3 runs (123 to 163 atoms): 1,790 to 2,912 s each on 16 vCPUs (AMD EPYC).", "a search for a fragment's poses among spectators with the learned potential PET-MAD (163 atoms): 909 s on 16 vCPUs (AMD EPYC).", "rev-vdW-DF2 search for a saddle and its ends in our DFT code, with the learned potential PET-MAD choosing the steps, 2 runs (163 atoms): 2,239 to 10,117 s each on 16 vCPUs (AMD EPYC, Intel Xeon).", "a run of our DFT code that needed more memory (140 atoms): 289 s on 16 vCPUs (AMD EPYC).", "rev-vdW-DF2 single point on a slab in our DFT code, with a search for lower electronic states, 2 runs (140 to 163 atoms): 316 to 506 s each on 32 vCPUs (AMD EPYC, Intel Xeon).", "r²SCAN+rVV10 single point on a slab in our DFT code, with a search for lower electronic states (140 atoms): 387 s on 16 vCPUs (AMD EPYC).", "optB88-vdW single point on a slab in our DFT code, with a search for lower electronic states (140 atoms): 258 s on 16 vCPUs (Intel Xeon).", "RPBE single point on a slab in our DFT code, with a search for lower electronic states (140 atoms): 102 s on 16 vCPUs (AMD EPYC).", "r²SCAN+rVV10 single point on a slab in our DFT code, with a search for lower electronic states (163 atoms): 385 s on 32 vCPUs (AMD EPYC).", "optB88-vdW single point on a slab in our DFT code, with a search for lower electronic states (163 atoms): 342 s on 32 vCPUs (Intel Xeon).", "RPBE single point on a slab in our DFT code, with a search for lower electronic states (163 atoms): 244 s on 32 vCPUs (AMD EPYC).", "rev-vdW-DF2 force constants of an adsorbate by finite differences in our DFT code, 4 runs (163 atoms): 2,939 to 7,202 s each on 16 vCPUs (AMD EPYC, Intel Xeon)."]}